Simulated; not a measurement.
{"formula": "UP2S6", "space_group": "P4_2/m", "property": "a calculation that gave no result", "of": {"calculation": "harmonic phonons", "settings": {"functional": "r2SCAN", "listed": true}}, "method": {"name": "harmonic phonons, for the crystal as relaxed in r²SCAN+rVV10", "program": "dft"}, "notes": ["The remaining notes are on the crystal's structure and ground state.", "A partly filled 5f shell has several states in r²SCAN, and a calculation can end in one that is up to 0.1 eV per atom above the lowest, with another gap and another ranking of the magnetic orders.", "The ground state's moments on uranium are the spins alone, without the orbital moments that spin–orbit coupling brings. The real moments on uranium, and their order, may be quite different, or they may vanish.", "r²SCAN puts the filled 5f levels of uranium too high and the empty ones too low, so the real gap may be much wider than r²SCAN's.", "The ground state's two gaps alone don't show whether spin–orbit coupling has inverted the bands.", "With spin–orbit coupling a gap in r²SCAN+rVV10 is usually too narrow, unless the bands are inverted, so it needn't be nearer the real one than the gap without.", "r²SCAN+rVV10 can choose the wrong magnetic order, or give one to a crystal that really has none."], "structure": {"cell": {"a": 6.825, "c": 9.769}, "sites": [["U", "2e", 0, 0, 0.25], ["P", "4j", 0.0597, 0.3467, 0], ["S", "4j", 0.1831, 0.8271, 0], ["S", "8k", 0.218, 0.3203, 0.1731]], "relaxed_in": "r²SCAN+rVV10", "starting_structure": "a calculated one from the Materials Project"}, "ground_state": {"method": "r²SCAN+rVV10", "program": "dft", "energy_above_hull_meV_per_atom": 0, "magnetic_order": "ferromagnetic"}, "notes_on_the_results": {"notes": ["It was stopped before it finished."]}, "run_times": {"this_calculation": ["r²SCAN+rVV10 single point, 7 runs (18 atoms, 6×6×6 k-mesh, spin-polarised): 11 to 22 min each on 32 vCPUs, summing to 2.0 h.", "r²SCAN+rVV10 single point (18 atoms, 6×6×6 k-mesh, spin-polarised): 1.8 min on 16 vCPUs (AMD EPYC).", "r²SCAN+rVV10 single point, with its SCF unconverged, 53 runs (36 atoms, 108 k-points, spin-polarised): 58 to 83 min each on 16 vCPUs (AMD EPYC), summing to 60 h.", "PBEsol+U single point, 6 runs (18 atoms, spin-polarised): from 11 s (12 k-points, light settings) to 99 s (24 k-points) on 4 vCPUs (AMD EPYC), summing to 4.2 min.", "PBEsol+U single point (18 atoms, 24 k-points, spin-polarised): 86 s on 16 vCPUs (AMD EPYC).", "PBEsol+U search for the lowest filling of the orbitals, 3 runs (18 atoms, 8 k-points, spin-polarised, light settings): 25 s to 3.8 min each on 4 vCPUs (AMD EPYC), summing to 7.5 min.", "PBEsol+U relaxation, 4 runs (18 atoms, spin-polarised): from 2.5 min (36 k-points, 7 steps) to 3.4 min (24 k-points, 10 steps) on 16 vCPUs (AMD EPYC), summing to 12 min.", "PBEsol+U single point with band energies, 2 runs (18 atoms, 96 k-points, spin-polarised): 64 s (bands at 65 k-points) and 69 s (bands at 41 k-points) on 16 vCPUs (AMD EPYC).", "PBEsol+U DFPT permittivity and Born charges with their ground state (18 atoms, 36 k-points, 144-point k-mesh for the field's response in a reduced basis, spin-polarised): 5.0 min on 16 vCPUs (AMD EPYC).", "Together these used 1034 vCPU-hours."]}}